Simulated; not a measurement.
{"formula": "CuS", "space_group": "P6_3/mmc", "property": "relaxed structure and ground state", "method": {"name": "LDA", "program": "dft", "in_general": "The crystal is relaxed with density functional theory in a plane-wave PAW code, using LDA, the local density approximation, with spin. DFT starts from a learned potential's guess (PET-MAD or PET-OMat) where that lies near the starting structure, and from the starting structure too where the guess goes far. A few collinear magnetic orders are tried wherever a moment survives, and the relaxation keeps the starting symmetry unless such an order lowers it. All this is at 0 K, for perfectly ordered crystals, without zero-point energy, spin–orbit coupling, a Hubbard U or long-range dispersion forces.", "caveats": ["Its PAW files were made for PBE, and in tests two programs' LDA formation energies typically differed by 0.01 eV per atom, and by 0.02 in oxides."]}, "structure": {"cell": {"a": 3.697, "c": 16.009}, "sites": [["Cu", "2c", "1/3", "2/3", 0.25], ["Cu", "4f", "1/3", "2/3", 0.6076], ["S", "2d", "1/3", "2/3", 0.75], ["S", "4e", 0, 0, 0.0654]], "relaxed_in": "LDA", "starting_structure": "a measured one from the Crystallography Open Database", "before_relaxation": {"space_group": "P6_3/mmc", "cell": {"a": 3.796, "c": 16.382}, "sites": [["Cu", "2c", "1/3", "2/3", 0.25], ["Cu", "4f", "1/3", "2/3", 0.6072], ["S", "2d", "1/3", "2/3", 0.75], ["S", "4e", 0, 0, 0.0637]]}}, "values": {"volume_Å3_per_atom": 15.79, "density_g_per_cm3": 5.03, "formation_energy_eV_per_atom": -0.261, "band_gap_eV": 0.0, "magnetic_order": "none"}, "measured": ["Measured at an unlisted temperature: a = 3.796 Å and c = 16.382 Å (Ohmasa et al., Mineralogical Journal, 1977; COD 9009723). The relaxed volume is 7.3% smaller. In the measured cell, the relaxed fractional coordinates put every atom within 0.03 Å of its measured place."], "notes_on_the_results": {"notes": ["Relaxed CuS: space group P6_3/mmc, 12 atoms in the primitive cell, 15.79 Å³ per atom, 5.03 g/cm³", "Neighbours: Cu1 has 3 S at 2.13 Å [CuS₃ trigonal plane]. Cu2 has 4 S (3 at 2.24 and 1 at 2.28 Å) [CuS₄ tetrahedron]. S1 has 5 Cu (3 at 2.13 and 2 at 2.28 Å). S2 has 1 S at 2.09 Å and 3 Cu at 2.24 Å. The shortest Cu–Cu distance is 3.12 Å.", "Formation energy: −0.261 eV per atom, from fcc Cu (space group Fm-3m) and orthorhombic S₈ (space group Fddd).", "Magnetism: no moments. No lower state came from starting with parallel spins.", "Band gap (LDA): none, so it is a metal. Its electrons could fill whole bands, but these overlap the next by at least 1.82 eV. The density of states at the Fermi level, averaged over about 0.1 eV, is 0.26 per eV per atom."]}, "run_times": {"this_calculation": ["LDA single point, 5 runs (12 atoms): from 3 s (300 k-points, light settings) to 22 s (300 k-points, spin-polarised, light settings) on 4 vCPUs, summing to 63 s.", "LDA relaxation (12 atoms, 300 k-points, 7 steps): 26 s on 4 vCPUs (AMD EPYC).", "LDA single point with band energies (12 atoms, 363 k-points, bands at 108 k-points): 14 s on 4 vCPUs (AMD EPYC).", "Together these used 6.9 vCPU-minutes."]}}